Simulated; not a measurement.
{"formula": "MgMn3Fe3P4", "space_group": "P-6m2", "property": "Bader charges", "method": {"name": "r²SCAN, with Bader's analysis of the density", "program": "our DFT code", "known_error": "In our tests on over 100 crystals, our DFT code's and VASP's mean charges of an element differed by 0.01 e in the median, and by about 0.3 e at most, in perchlorates, where our DFT code's match a calculation with all the electrons."}, "notes": ["Sites are numbered by element in the order of the structure's list, and are given only where an element's atoms differ by 0.05 e or more.", "A Bader charge is not an oxidation state: in a salt it's usually smaller, and in an alloy it also counts how the atoms share the space.", "Our own script averages the atoms' charges, and gives any maximum of the density on a bond between two like atoms of a non-metal or metalloid to those atoms.", "Electrons between the atoms, as in an electride, count as an atom's unless the density has a maximum there.", "The remaining notes are on the crystal's structure and ground state.", "r²SCAN puts the magnetic metals Cr, Fe and Co too low in energy beside many of their compounds, so one that has been made can seem unstable, most of all where that element is among its competing phases.", "r²SCAN can give a metal moments that are too large, or that the real one lacks, and can choose the wrong order."], "structure": {"cell": {"a": 6.875, "c": 3.283}, "sites": [["Mg", "1a", 0, 0, 0], ["Mn", "3j", 0.5358, 0.4642, 0], ["Fe", "3k", 0.2005, 0.7995, 0.5], ["P", "1c", "1/3", "2/3", 0], ["P", "3k", 0.8242, 0.1758, 0.5]], "relaxed_in": "r²SCAN", "starting_structure": "a calculated one from the Open Quantum Materials Database"}, "values": {"mean_charges_e": {"Mg": 1.67, "Mn": 0.75, "Fe": 0.15, "P": -1.1}, "charges_of_unlike_sites_e": {"P1": -0.97, "P2": -1.14}, "mean_basin_volumes_Å3": {"Mg": 5.2, "Mn": 9.8, "Fe": 11.3, "P": 16.5}}, "ground_state": {"method": "r²SCAN", "program": "our DFT code", "energy_above_hull_meV_per_atom": 65, "magnetic_order": "ferromagnetic"}, "run_times": {"this_property": ["Our DFT code, r²SCAN single point with Bader charges (11 atoms, 960 k-points, spin-polarised): 39 s on 16 vCPUs (AMD EPYC)."]}}